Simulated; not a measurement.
{"formula": "Cs2HgI4", "space_group": "P2_1/m", "property": "spin–orbit splittings at the band edges", "method": {"name": "r²SCAN with spin–orbit coupling", "program": "dft", "known_error": "In our tests on 11 semiconductors with no atom heavier than tellurium, r²SCAN's split-off energies were typically 5% under the measured ones (in Carrier and Wei, arXiv:cond-mat/0403409), while its gaps are usually too narrow, and its spin splittings have had only one test against measurement (Sakano et al., arXiv:1205.3005)."}, "notes": ["The bands, and so the gap, were made self-consistent with spin–orbit coupling, with no atom moved.", "The crystal has an inversion, which with time reversal keeps every level twofold, so no band's spins are split.", "The remaining notes are on the crystal's structure and ground state.", "A measured crystal that otherwise matches it is reported with a distortion to a lower symmetry, which the calculated one lacks.", "The gap of a halide in r²SCAN+rVV10 is typically 25 to 35% too narrow, by our tests.", "With spin–orbit coupling a gap in r²SCAN+rVV10 is usually too narrow, so it needn't be nearer the real one than the gap without."], "caution": "The crystal's structure or ground state is in some doubt; see the notes after the results.", "structure": {"cell": {"a": 7.736, "b": 8.291, "c": 10.994, "beta": 110.5}, "sites": [["Cs", "2e", 0.1578, 0.25, 0.4643], ["Cs", "2e", 0.7075, 0.25, 0.9084], ["Hg", "2e", 0.5906, 0.25, 0.2779], ["I", "2e", 0.2143, 0.25, 0.1364], ["I", "2e", 0.6907, 0.25, 0.5531], ["I", "4f", 0.235, 0.0169, 0.7863]], "relaxed_in": "r²SCAN+rVV10", "starting_structure": "a measured one from the Crystallography Open Database"}, "values": {"r²SCAN_gap_without_the_coupling_eV": 2.26, "r²SCAN_gap_with_the_coupling_eV": 2.08, "valence_top_at": "Γ", "conduction_bottom_at": "Γ", "valence_spin_splitting_meV": 0, "valence_spin_splitting_coefficient_α_eV_Å": 0, "conduction_spin_splitting_meV": 0, "conduction_spin_splitting_coefficient_α_eV_Å": 0}, "ground_state": {"method": "r²SCAN+rVV10", "program": "dft", "energy_above_hull_meV_per_atom": 0, "magnetic_order": "none"}, "notes_on_the_results": {"notes": ["Without the coupling, neither edge is a threefold level that lies clear of the other bands, so no split-off energy is given.", "The remaining notes are on the crystal's structure and ground state.", "Its volume ends 7% smaller than in the measured structure from which it began, which is beyond the usual error.", "The crystal's relaxation began in space group P2_1 with 14 atoms in the primitive cell, and ended within 0.03 Å of the higher symmetry of space group P2_1/m."]}, "run_times": {"this_property": ["r²SCAN single point (14 atoms, 18 k-points): 26 s on 4 vCPUs (AMD EPYC).", "r²SCAN single point (14 atoms, 72 k-points): 23 s on 16 vCPUs (AMD EPYC).", "r²SCAN single point with band energies (14 atoms, 18 k-points, bands at 68 k-points): 47 s on 16 vCPUs (AMD EPYC).", "r²SCAN single point with band energies (14 atoms, 18 k-points, bands at 5 k-points): 31 s on 4 vCPUs (AMD EPYC).", "r²SCAN+SOC single point with band energies (14 atoms, 18 k-points, with a search for the band edges over many further k-points): 47 s on 16 vCPUs (AMD EPYC).", "Together these used 35 vCPU-minutes."]}}